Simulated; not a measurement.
{"material": "amorphous Ga₀.₉Zr₀.₁O₁.₅₅ on monolayer WS₂", "family": "amorphous insulators on monolayer channels", "design": {"channel": "WS2", "host": "Ga", "guest": "Zr", "share": 0.1, "nitrogen": 0}, "what": "one periodic stack of amorphous Ga₀.₉Zr₀.₁O₁.₅₅ and monolayer WS₂, with two interfaces", "formula": "Ga46W12Zr5H8O83S24", "method": "A stack is periodic, with one perfect trigonal prismatic sheet of 12 formula units between the two faces of a film of the insulator. The film was melted and quenched alone by the learned potential PET-MAD, with every mass set to 25 u, and four hydrogens on each face, which extra anions balance (two H₂O in an oxide). Restraints kept it within 21 Å, the anions apart, and each hydrogen on an anion near its face. That potential, with D3's dispersion, laid the sheet on the film and set the stack's height. Then r²SCAN+rVV10 relaxed its atoms for up to about eight steps at Γ, and r²SCAN at one other k-point lined up the sheet and the film's middle by the potentials at their atoms. The insulator's edges are medians over 6 cells of the glass alone, which PET-MAD quenched and r²SCAN relaxed. They are from PBE0 with 1/ε∞ of exact exchange, in one snapshot of PET-MAD's zero-point and 300 K vibrations. The sheet is cut from the 2H crystal, as r²SCAN+rVV10 relaxes that. Its edges are the free sheet's in HSE06, each moved as spin–orbit coupling moves r²SCAN's. The code is our DFT code, but for the crystal, the spin–orbit shifts and the glass's ε∞, which are VASP's.", "check_against_measurements": {"summary": "This method failed its check, against 20 barriers for holes by photoemission on MoS₂ and WS₂ of one or more layers. A change of insulator was 1.31 eV off (root mean square), where 0.5 was allowed and predicting no change gives 1.28. The values were 1.0 eV off, and the worst, one each of TiO₂ and ZnO, 2.5 eV. Three changes of channel on silica were 0.95 eV off, against 0.57. Six conduction edges by internal photoemission were from 0.4 eV too low to 1.4 eV too high. These figures are from before hydrogen was tethered to the anions in the melt. The channel's gap, which the barrier for electrons subtracts, is unchecked, as are the density, the permittivity and the bonds.", "properties": {}}, "caveats": ["The barriers rest on the dipoles of the film's faces, which the potential and the assumed amount of hydrogen set, and the standard errors leave that out. The potential feels no long-range field, and nothing keeps a film unpolarised. So a stack's barriers are for the film's middle, between faces whose own can differ by 2 eV. An insulator that is grown on a sheet may meet it quite differently, and its screening of the sheet's gap isn't included.", "A stack has a gap if r²SCAN gives it over 0.3 eV at its one k-point. The others are averaged in, and the mean is unsound if they are the majority.", "By our own rule, a cell is partly crystallised if its cations' strongest Bragg peak is over half a perfect crystal's. Glassy ones have 0.15 to 0.4 of it, and some lie between.", "The hybrid's gaps of these glasses can miss those of real films by about 2 eV either way. Silica's is 9.9 eV against a measured 8.9 (Afanas'ev and Stesmans, 2000).", "The quick quench leaves defects in some films, such as molecules of water, or silicon with under four anions."], "this_stack": {"electron_barrier_ev": 0.472, "hole_barrier_ev": 2.362, "r2scan_gap_at_one_k_point_ev": 2.407}, "mean_of_all_stacks": {"electron_barrier_ev": -0.029, "hole_barrier_ev": 2.863, "percent_with_a_gap": 100.0}, "partly_crystallised": false, "strongest_bragg_peak_of_the_cations": 0.253, "closest_pair_across_without_hydrogen": {"atoms": "S–O", "angstrom": 2.93}, "hydrogens_on_no_anion": 0, "oxygens_with_two_or_more_hydrogens": 1, "quench_ps": 15.6, "structure_from_learned_potential": {"lattice_angstrom": [[10.97, 0.0, 0.0], [-5.485, 9.5, 0.0], [0.0, 0.0, 23.757]], "sites_fractional": [["W", 0.187, 0.6822, 0.0634], ["S", 0.8508, 0.3451, 0.9994], ["S", 0.8529, 0.3479, 0.1312], ["W", 0.3527, 0.0137, 0.0649], ["S", 0.0183, 0.6803, 0.9983], ["S", 0.0217, 0.6807, 0.1292], ["W", 0.1867, 0.1811, 0.0646], ["S", 0.8516, 0.8469, 0.0], ["S", 0.8531, 0.8465, 0.1312], ["W", 0.3535, 0.5134, 0.0644], ["S", 0.0183, 0.1793, 0.0002], ["S", 0.0209, 0.1816, 0.1312], ["W", 0.5191, 0.8469, 0.0657], ["S", 0.1854, 0.5125, 0.9991], ["S", 0.1862, 0.5157, 0.1287], ["W", 0.5185, 0.3462, 0.0651], ["S", 0.186, 0.0131, 0.9988], ["S", 0.1851, 0.0145, 0.1297], ["W", 0.6857, 0.6799, 0.0656], ["S", 0.3531, 0.3468, 0.9985], ["S", 0.3523, 0.3481, 0.1304], ["W", 0.8527, 0.0135, 0.0665], ["S", 0.5205, 0.6815, 0.9994], ["S", 0.5184, 0.6795, 0.1312], ["W", 0.6856, 0.18, 0.0661], ["S", 0.3555, 0.8492, 0.9988], ["S", 0.3516, 0.847, 0.1307], ["W", 0.8527, 0.5131, 0.0648], ["S", 0.5202, 0.1797, 0.9995], ["S", 0.5175, 0.1797, 0.1314], ["W", 0.0193, 0.8468, 0.0647], ["S", 0.6857, 0.5137, 0.9995], ["S", 0.6863, 0.5134, 0.1308], ["W", 0.0178, 0.3462, 0.0651], ["S", 0.6873, 0.0136, 0.0013], ["S", 0.6852, 0.0133, 0.1321], ["O", 0.6482, 0.4028, 0.5536], ["Ga", 0.8591, 0.027, 0.2894], ["O", 0.9545, 0.4247, 0.5251], ["O", 0.7031, 0.1546, 0.3506], ["O", 0.2278, 0.9278, 0.2456], ["Ga", 0.8296, 0.875, 0.4144], ["Ga", 0.0293, 0.0079, 0.8274], ["Zr", 0.5699, 0.7079, 0.6397], ["O", 0.175, 0.7, 0.5547], ["O", 0.2232, 0.0035, 0.5225], ["O", 0.1199, 0.2839, 0.3347], ["Ga", 0.1491, 0.3625, 0.8136], ["O", 0.0474, 0.7849, 0.3387], ["O", 0.1791, 0.2221, 0.4465], ["O", 0.3424, 0.4024, 0.8169], ["Ga", 0.1176, 0.5787, 0.4937], ["O", 0.0739, 0.5539, 0.6653], ["O", 0.0193, 0.3023, 0.6042], ["Ga", 0.7084, 0.8089, 0.7768], ["O", 0.9034, 0.6976, 0.2327], ["O", 0.2612, 0.8661, 0.6336], ["O", 0.9061, 0.2817, 0.72], ["O", 0.008, 0.9217, 0.4412], ["Ga", 0.4721, 0.2593, 0.5421], ["O", 0.2449, 0.4815, 0.2517], ["O", 0.509, 0.3402, 0.3604], ["O", 0.9194, 0.0484, 0.6687], ["O", 0.1717, 0.5914, 0.3535], ["Ga", 0.7823, 0.5494, 0.2722], ["O", 0.4992, 0.0114, 0.2738], ["O", 0.5339, 0.6526, 0.5455], ["Ga", 0.641, 0.9571, 0.5061], ["Ga", 0.4981, 0.4888, 0.7573], ["Ga", 0.3483, 0.9325, 0.7057], ["Ga", 0.8253, 0.4924, 0.5144], ["O", 0.677, 0.3518, 0.2581], ["O", 0.1685, 0.4896, 0.7596], ["Ga", 0.2542, 0.9577, 0.8145], ["Zr", 0.1719, 0.6589, 0.8056], ["O", 0.2195, 0.2868, 0.6696], ["O", 0.4464, 0.8462, 0.5149], ["O", 0.3898, 0.2103, 0.6172], ["O", 0.0943, 0.7889, 0.7948], ["Ga", 0.2511, 0.1859, 0.7253], ["Ga", 0.3399, 0.6646, 0.3915], ["O", 0.6075, 0.0701, 0.4566], ["Ga", 0.0632, 0.1617, 0.6173], ["O", 0.9498, 0.2804, 0.8335], ["O", 0.915, 0.2344, 0.4478], ["O", 0.0189, 0.0111, 0.2704], ["Ga", 0.6159, 0.0991, 0.6141], ["O", 0.5225, 0.087, 0.6856], ["O", 0.2355, 0.1069, 0.3621], ["Ga", 0.0591, 0.6872, 0.6216], ["O", 0.7427, 0.8758, 0.4809], ["O", 0.5473, 0.7905, 0.8177], ["Ga", 0.4975, 0.9306, 0.8403], ["O", 0.7738, 0.0118, 0.7832], ["Ga", 0.395, 0.5129, 0.5013], ["O", 0.9515, 0.5403, 0.7972], ["O", 0.465, 0.4626, 0.4404], ["O", 0.8955, 0.8521, 0.7926], ["Ga", 0.6061, 0.692, 0.3152], ["O", 0.3081, 0.8263, 0.857], ["O", 0.7257, 0.7924, 0.6999], ["O", 0.923, 0.0366, 0.8833], ["O", 0.1917, 0.5193, 0.8646], ["Ga", 0.262, 0.5863, 0.6944], ["O", 0.6091, 0.55, 0.2732], ["Ga", 0.1855, 0.1685, 0.2977], ["O", 0.562, 0.5066, 0.6412], ["O", 0.4468, 0.3008, 0.7418], ["Ga", 0.7203, 0.7236, 0.5265], ["Ga", 0.2638, 0.0231, 0.5995], ["Ga", 0.8659, 0.3545, 0.783], ["O", 0.0089, 0.1206, 0.5394], ["Zr", 0.3985, 0.9929, 0.4792], ["O", 0.9782, 0.7608, 0.6803], ["Ga", 0.9339, 0.3703, 0.6502], ["Ga", 0.3612, 0.7827, 0.5859], ["Ga", 0.0302, 0.2001, 0.4024], ["O", 0.8561, 0.1694, 0.2531], ["O", 0.4358, 0.2, 0.4665], ["O", 0.8909, 0.0318, 0.369], ["Ga", 0.3571, 0.266, 0.4133], ["O", 0.7381, 0.3806, 0.4453], ["Ga", 0.1061, 0.064, 0.496], ["O", 0.6849, 0.2723, 0.7988], ["Ga", 0.9254, 0.2398, 0.5328], ["O", 0.7082, 0.709, 0.38], ["O", 0.2009, 0.0619, 0.8547], ["Ga", 0.1085, 0.4356, 0.3039], ["O", 0.2753, 0.5687, 0.4631], ["O", 0.2993, 0.7561, 0.7345], ["Ga", 0.5506, 0.2032, 0.7474], ["O", 0.6392, 0.0431, 0.8858], ["O", 0.7727, 0.7931, 0.5969], ["O", 0.0931, 0.0051, 0.6203], ["O", 0.4401, 0.5906, 0.7147], ["O", 0.771, 0.6241, 0.4811], ["O", 0.8831, 0.5933, 0.5869], ["O", 0.6725, 0.8767, 0.2938], ["O", 0.9416, 0.4316, 0.306], ["Ga", 0.5068, 0.345, 0.283], ["Ga", 0.3798, 0.3743, 0.6237], ["Ga", 0.0031, 0.6005, 0.3663], ["O", 0.3361, 0.2455, 0.2523], ["O", 0.745, 0.0988, 0.5571], ["Ga", 0.9149, 0.1238, 0.7344], ["Ga", 0.5668, 0.96, 0.3319], ["Ga", 0.716, 0.4616, 0.6296], ["O", 0.8109, 0.5425, 0.3489], ["O", 0.7689, 0.4952, 0.7054], ["O", 0.3446, 0.6214, 0.6231], ["O", 0.3431, 0.3575, 0.5469], ["Ga", 0.0447, 0.8485, 0.2659], ["O", 0.6687, 0.6143, 0.7879], ["Zr", 0.666, 0.5047, 0.4101], ["Ga", 0.7475, 0.2262, 0.4231], ["Ga", 0.9089, 0.8732, 0.6526], ["O", 0.4173, 0.5928, 0.335], ["Ga", 0.805, 0.103, 0.8535], ["O", 0.4931, 0.8374, 0.3897], ["O", 0.0121, 0.6113, 0.4433], ["O", 0.4408, 0.0247, 0.7884], ["O", 0.0921, 0.172, 0.7743], ["O", 0.4751, 0.0818, 0.5621], ["O", 0.7475, 0.2975, 0.6302], ["Zr", 0.8802, 0.6608, 0.7546], ["O", 0.2409, 0.017, 0.7321], ["Ga", 0.1414, 0.923, 0.3904], ["Ga", 0.7761, 0.2635, 0.2853], ["O", 0.2702, 0.887, 0.4194], ["O", 0.5417, 0.8885, 0.6239], ["H", 0.2646, 0.0193, 0.2284], ["H", 0.2416, 0.5339, 0.2197], ["H", 0.3971, 0.9646, 0.2689], ["H", 0.3594, 0.5556, 0.2998], ["H", 0.3513, 0.3295, 0.8362], ["H", 0.1839, 0.5116, 0.9052], ["H", 0.4814, 0.6964, 0.8301], ["H", 0.9739, 0.0835, 0.9176]]}, "structure_after_r2scan": {"lattice_angstrom": [[10.97, 0.0, 0.0], [-5.485, 9.5, 0.0], [0.0, 0.0, 23.757]], "sites_fractional": [["W", 0.2383, 0.706, 0.0631], ["S", 0.9037, 0.37, 0.9979], ["S", 0.904, 0.3706, 0.1307], ["W", 0.4051, 0.037, 0.0631], ["S", 0.0706, 0.7037, 0.9972], ["S", 0.0721, 0.7037, 0.1297], ["W", 0.2389, 0.2051, 0.0633], ["S", 0.9048, 0.8698, 0.9983], ["S", 0.9047, 0.8696, 0.1303], ["W", 0.406, 0.5375, 0.0632], ["S", 0.0711, 0.2042, 0.9982], ["S", 0.0725, 0.2045, 0.1304], ["W", 0.5711, 0.87, 0.0635], ["S", 0.2371, 0.5369, 0.9983], ["S", 0.2389, 0.539, 0.1283], ["W", 0.5709, 0.3698, 0.0632], ["S", 0.2378, 0.0369, 0.9974], ["S", 0.2388, 0.0389, 0.1284], ["W", 0.7378, 0.7033, 0.064], ["S", 0.405, 0.3707, 0.9969], ["S", 0.4054, 0.3714, 0.1295], ["W", 0.905, 0.0368, 0.0647], ["S", 0.5724, 0.7042, 0.9973], ["S", 0.5711, 0.7036, 0.1299], ["W", 0.7378, 0.2036, 0.0643], ["S", 0.4055, 0.8709, 0.9969], ["S", 0.4049, 0.8711, 0.1296], ["W", 0.9047, 0.5371, 0.0639], ["S", 0.5722, 0.2035, 0.9973], ["S", 0.5699, 0.2029, 0.1297], ["W", 0.0714, 0.8697, 0.0639], ["S", 0.7384, 0.5373, 0.9976], ["S", 0.7365, 0.5352, 0.1296], ["W", 0.0695, 0.3698, 0.0642], ["S", 0.7396, 0.0377, 0.9988], ["S", 0.7367, 0.0356, 0.1302], ["O", 0.6394, 0.4003, 0.5522], ["Ga", 0.8437, 0.0201, 0.2904], ["O", 0.9459, 0.4204, 0.5258], ["O", 0.6958, 0.1518, 0.3515], ["O", 0.2156, 0.9255, 0.2455], ["Ga", 0.8157, 0.87, 0.4153], ["Ga", 0.0128, 0.0024, 0.8279], ["Zr", 0.558, 0.7108, 0.6382], ["O", 0.1644, 0.6986, 0.556], ["O", 0.2111, 0.9972, 0.5241], ["O", 0.1024, 0.2788, 0.3352], ["Ga", 0.1229, 0.3451, 0.8133], ["O", 0.0353, 0.7856, 0.3402], ["O", 0.1668, 0.2182, 0.4476], ["O", 0.281, 0.3239, 0.8123], ["Ga", 0.1089, 0.5756, 0.4955], ["O", 0.0625, 0.5505, 0.6673], ["O", 0.0141, 0.3013, 0.6053], ["Ga", 0.6904, 0.7957, 0.7772], ["O", 0.898, 0.6899, 0.233], ["O", 0.2512, 0.8648, 0.6357], ["O", 0.8919, 0.2724, 0.7202], ["O", 0.9951, 0.9197, 0.4426], ["Ga", 0.4643, 0.2533, 0.5422], ["O", 0.2336, 0.4857, 0.2568], ["O", 0.4959, 0.3378, 0.3608], ["O", 0.8949, 0.0399, 0.6646], ["O", 0.1496, 0.5813, 0.358], ["Ga", 0.7754, 0.5431, 0.2734], ["O", 0.4853, 0.0185, 0.2806], ["O", 0.5213, 0.6467, 0.5466], ["Ga", 0.6299, 0.956, 0.5073], ["Ga", 0.5567, 0.4974, 0.7261], ["Ga", 0.3355, 0.93, 0.7083], ["Ga", 0.8213, 0.4947, 0.5119], ["O", 0.6623, 0.3462, 0.2586], ["O", 0.1599, 0.4798, 0.7592], ["Ga", 0.2399, 0.9501, 0.8151], ["Zr", 0.1583, 0.6477, 0.8045], ["O", 0.2089, 0.2798, 0.6738], ["O", 0.4351, 0.8423, 0.5161], ["O", 0.379, 0.2057, 0.6154], ["O", 0.0831, 0.782, 0.7933], ["Ga", 0.2495, 0.2033, 0.7392], ["Ga", 0.327, 0.6561, 0.3908], ["O", 0.596, 0.067, 0.4569], ["Ga", 0.0523, 0.1574, 0.6203], ["O", 0.9305, 0.2733, 0.8349], ["O", 0.9032, 0.2285, 0.4489], ["O", 0.0048, 0.0061, 0.2714], ["Ga", 0.607, 0.098, 0.615], ["O", 0.5119, 0.0802, 0.6861], ["O", 0.2237, 0.107, 0.3623], ["Ga", 0.0494, 0.6827, 0.6226], ["O", 0.7287, 0.872, 0.4815], ["O", 0.5268, 0.771, 0.817], ["Ga", 0.4786, 0.9111, 0.8406], ["O", 0.7485, 0.9977, 0.7831], ["Ga", 0.3808, 0.5077, 0.5026], ["O", 0.9385, 0.5323, 0.7932], ["O", 0.4522, 0.4583, 0.4418], ["O", 0.8811, 0.8444, 0.7941], ["Ga", 0.588, 0.685, 0.3165], ["O", 0.289, 0.8125, 0.857], ["O", 0.7146, 0.7862, 0.6993], ["O", 0.9057, 0.0321, 0.8827], ["O", 0.1847, 0.5088, 0.8625], ["Ga", 0.2601, 0.5809, 0.6961], ["O", 0.6023, 0.5475, 0.2754], ["Ga", 0.1714, 0.166, 0.2978], ["O", 0.5471, 0.4957, 0.6422], ["O", 0.4506, 0.302, 0.7386], ["Ga", 0.7071, 0.719, 0.526], ["Ga", 0.2497, 0.0191, 0.6014], ["Ga", 0.8507, 0.3455, 0.7829], ["O", 0.9992, 0.117, 0.5413], ["Zr", 0.3859, 0.9866, 0.4796], ["O", 0.9658, 0.755, 0.6799], ["Ga", 0.9278, 0.3666, 0.6515], ["Ga", 0.3496, 0.7826, 0.5872], ["Ga", 0.0172, 0.1932, 0.4034], ["O", 0.8403, 0.1605, 0.2527], ["O", 0.4214, 0.1943, 0.467], ["O", 0.8777, 0.0261, 0.3698], ["Ga", 0.3449, 0.2632, 0.414], ["O", 0.7272, 0.3772, 0.4453], ["Ga", 0.0959, 0.0609, 0.4978], ["O", 0.671, 0.2553, 0.8004], ["Ga", 0.9178, 0.2366, 0.5341], ["O", 0.6935, 0.7042, 0.3811], ["O", 0.1829, 0.0504, 0.8559], ["Ga", 0.0878, 0.43, 0.3063], ["O", 0.2626, 0.5638, 0.464], ["O", 0.2887, 0.7498, 0.735], ["Ga", 0.5364, 0.1925, 0.749], ["O", 0.6183, 0.0218, 0.8871], ["O", 0.7592, 0.7836, 0.5968], ["O", 0.0787, 0.9991, 0.6214], ["O", 0.4416, 0.589, 0.7119], ["O", 0.7588, 0.6215, 0.4805], ["O", 0.8752, 0.5896, 0.5862], ["O", 0.6563, 0.8719, 0.2962], ["O", 0.9231, 0.4261, 0.3006], ["Ga", 0.4946, 0.3427, 0.2832], ["Ga", 0.3612, 0.3637, 0.6248], ["Ga", 0.9917, 0.6059, 0.3709], ["O", 0.3223, 0.2483, 0.2526], ["O", 0.7358, 0.0983, 0.5579], ["Ga", 0.8863, 0.1049, 0.7324], ["Ga", 0.5538, 0.9574, 0.3352], ["Ga", 0.7097, 0.4564, 0.6266], ["O", 0.8023, 0.5398, 0.3508], ["O", 0.7356, 0.495, 0.705], ["O", 0.3322, 0.621, 0.6232], ["O", 0.3258, 0.3544, 0.5486], ["Ga", 0.0328, 0.8454, 0.2662], ["O", 0.6664, 0.6103, 0.785], ["Zr", 0.6526, 0.5004, 0.41], ["Ga", 0.7376, 0.2232, 0.4239], ["Ga", 0.8952, 0.8678, 0.6519], ["O", 0.3993, 0.5888, 0.3333], ["Ga", 0.7836, 0.0939, 0.8528], ["O", 0.475, 0.8328, 0.392], ["O", 0.9974, 0.6105, 0.4484], ["O", 0.427, 0.0117, 0.789], ["O", 0.0531, 0.1463, 0.7719], ["O", 0.4687, 0.0794, 0.5619], ["O", 0.7402, 0.2965, 0.6322], ["Zr", 0.877, 0.6666, 0.7559], ["O", 0.2362, 0.0259, 0.7363], ["Ga", 0.1292, 0.9254, 0.3913], ["Ga", 0.7592, 0.2547, 0.2841], ["O", 0.2552, 0.8854, 0.42], ["O", 0.534, 0.8871, 0.6235], ["H", 0.2507, 0.0134, 0.2252], ["H", 0.2401, 0.5458, 0.2258], ["H", 0.3844, 0.9676, 0.2724], ["H", 0.3312, 0.5449, 0.2945], ["H", 0.279, 0.2614, 0.8417], ["H", 0.1917, 0.5103, 0.9031], ["H", 0.4571, 0.6722, 0.8202], ["H", 0.9496, 0.0697, 0.9189]]}, "definitions": "The barrier for holes is the channel's valence edge less the insulator's, and that for electrons is the insulator's conduction edge less the channel's. By our own rule, the glass's valence edge passes over one filled level for every 20 anions, which in oxides usually puts it 0.2 to 0.7 eV under the highest, and with nitrogen can put it further. Its conduction edge passes over up to as many empty levels that are spread over fewer than ten atoms.", "run_times": ["r²SCAN and HSE06 on the channel in our DFT code, 2 runs (3 to 12 atoms): 22 to 28 s each on 16 vCPUs (AMD EPYC, Intel Xeon).", "melt, quench and vibrations of the glass with PET-MAD, 6 runs (120 atoms): 2,066 to 2,532 s each on 4 vCPUs (AMD EPYC).", "r²SCAN relaxation of the glass in our DFT code, 6 runs (120 atoms): 149 to 357 s each on 16 vCPUs (AMD EPYC, Intel Xeon).", "levels of the glass in our DFT code, once with HSE06 and twice with dielectric-dependent PBE0, 6 runs (120 atoms): 392 to 522 s each on 16 vCPUs (AMD EPYC).", "melt and quench of the film with PET-MAD, 16 runs (142 atoms): 2,165 to 2,818 s each on 4 vCPUs (AMD EPYC).", "relaxation of the sheet on the film with PET-MAD and D3, 16 runs (178 atoms): 409 to 990 s each on 4 vCPUs (AMD EPYC).", "r²SCAN+rVV10 relaxation of the stack in our DFT code, 16 runs (178 atoms): 64 to 151 s each on 16 vCPUs (AMD EPYC, Intel Xeon)."]}